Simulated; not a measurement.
{"formula": "BaSrSn4", "space_group": "P2/m", "property": "electric field gradients and quadrupole couplings", "method": {"name": "r²SCAN", "program": "dft", "known_error": "These runs use's own PAW data, which differ from the ground state's."}, "notes": ["The gradients are for atoms at rest. Vzz is the tensor's principal value of largest size. A coupling is the size of eQVzz/h, for the isotope's tabulated quadrupole moment Q (Stone, IAEA, INDC(NDS)-0833, 2021). A site's number counts its element's sites in the structure's order.", "Spin–orbit coupling is left out, which can move the gradients at and beside Sn. In our tests it moved some heavy elements' by next to nothing, and Bi's in Bi₂Se₃ by over half."], "caution": "Some of these results are doubtful; see the notes after them.", "values": {"sites": {"Ba": {"Vzz_1e21_V_per_m2": 3.31, "asymmetry": 0.42, "Vzz_axis": "at 57° to its shortest bond (to Sn)", "isotope": "137Ba", "quadrupole_coupling_size_MHz": 18.9, "highest_NQR_line_MHz": 9.71}, "Sr": {"Vzz_1e21_V_per_m2": 2.21, "asymmetry": 0.44, "isotope": "87Sr", "quadrupole_coupling_size_MHz": 16.3, "highest_NQR_line_MHz": 2.67}, "Sn1": {"Vzz_1e21_V_per_m2": -7.99, "asymmetry": 0.09}, "Sn2": {"Vzz_1e21_V_per_m2": -9.12, "asymmetry": 0.14}}}, "structure": {"cell": {"a": 5.547, "b": 4.646, "c": 8.037, "beta": 90.16}, "sites": [["Ba", "1a", 0, 0, 0], ["Sr", "1f", 0, 0.5, 0.5], ["Sn", "2m", 0.3804, 0, 0.6608], ["Sn", "2n", 0.4039, 0.5, 0.172]], "relaxed_in": "r²SCAN", "starting_structure": "a guess, made by putting other elements into another crystal's structure, and relaxing or resizing it with learned potentials"}, "ground_state": {"method": "r²SCAN", "program": "dft", "energy_above_hull_meV_per_atom": 6, "magnetic_order": "none"}, "notes_on_the_results": {"notes": ["At Sr, Sn1 and Sn2, a coarser mesh of k-points may change the gradient by up to a quarter, or by 0.04 × 10²¹ V/m² where it is small."]}, "run_times": {"this_property": ["r²SCAN single point with electric field gradients (6 atoms, 1,800 k-points): 74 s on 4 vCPUs (Intel Xeon).", "r²SCAN single point with electric field gradients on a coarser k-mesh as a check (6 atoms, 864 k-points): 20 s on 4 vCPUs (AMD EPYC).", "Together these used 6.3 vCPU-minutes."]}}